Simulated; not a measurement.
{"formula": "Pt2Cu3Zn", "space_group": "P2_1/m", "property": "relaxed structure and formation energy", "method": {"name": "r²SCAN", "program": "our DFT code", "known_error": "On alloys and other crystals with few anions or none in our tests, it missed measured formation enthalpies by 0.05 eV per atom and volumes by 1.5% on average. Its competing phases and elements may have used any of our builds. Put on one zero, their energies agreed within 0.13 meV per atom in nine of ten, but about one magnetic run in fifty ended in another state."}, "notes": ["A learned potential took the relaxation's first steps, and DFT finished it. No distortion of lower symmetry was looked for, except any that an order of spins or orbitals brings, so the crystal may be unstable against one.", "The values with spin–orbit coupling rest on a further run, with no atom moved. All the others leave it out. In our tests on six compounds, our DFT code and VASP differed by 0.01 eV per atom on average in the coupling's effect on the formation energy.", "The hull is built from a list of measured and predicted phases of these elements, in the same method. Most of those were relaxed by a learned potential and then loosely by DFT, which in a few left the potential's cell as it was.", "In our tests the cohesive energies of 22 transition metals missed by 0.4 eV per atom on average, and a compound carries its elements' errors in proportion.", "The states at the Fermi level are averaged over about 0.1 eV.", "A label such as Pt1 counts that element's sites, in the structure's order.", "The formation energy is relative to fcc Pt, fcc Cu and hcp Zn.", "Our list of phases has no other structure of this formula, so none was compared."], "structure": {"cell": {"a": 5.273, "b": 3.78, "c": 7.902, "beta": 91.3}, "sites": [["Pt", "2e", 0.1351, 0.25, 0.4074], ["Pt", "2e", 0.6382, 0.25, 0.0919], ["Cu", "2e", 0.1329, 0.25, 0.0789], ["Cu", "2e", 0.6153, 0.25, 0.751], ["Cu", "2e", 0.6239, 0.25, 0.4223], ["Zn", "2e", 0.1162, 0.25, 0.7476]], "relaxed_in": "r²SCAN", "before_relaxation": {"source": "a calculated one from the Alexandria database", "space_group": "P2_1/m", "cell": {"a": 5.302, "b": 3.846, "c": 8.002, "beta": 91.29}, "sites": [["Pt", "2e", 0.1351, 0.25, 0.4079], ["Pt", "2e", 0.6386, 0.25, 0.0912], ["Cu", "2e", 0.1341, 0.25, 0.0794], ["Cu", "2e", 0.6148, 0.25, 0.7507], ["Cu", "2e", 0.6253, 0.25, 0.4218], ["Zn", "2e", 0.1158, 0.25, 0.7479]]}}, "values": {"formation_energy_eV_per_atom": -0.27, "energy_above_hull_meV_per_atom": 47, "cohesive_energy_eV_per_atom": 4.36, "band_gap_eV": 0.0, "states_at_fermi_level_per_eV_per_atom": 0.32, "unenhanced_sommerfeld_coefficient_mJ_per_K2_per_mol_of_atoms": 0.76, "density_g_per_cm3": 13.63, "volume_Å3_per_atom": 13.12, "magnetic_order": "none", "formation_energy_with_spin_orbit_eV_per_atom": -0.253, "band_gap_with_spin_orbit_eV": 0.0, "states_at_fermi_level_with_spin_orbit_per_eV_per_atom": 0.33, "dimensions_of_bonding": 3, "is_polar": false, "nearest_neighbours_Å": {"Pt–Cu": 2.58, "Cu–Cu": 2.6, "Pt–Zn": 2.6}, "neighbours": {"Pt1": "7 Cu at 2.58 to 2.70 Å, 3 Zn (2 at 2.60 and 1 at 2.69 Å) and 2 Pt at 2.80 Å [cuboctahedron]", "Pt2": "2 Zn at 2.60 Å, 8 Cu at 2.61 to 2.69 Å and 2 Pt at 2.78 Å [cuboctahedron]", "Cu1": "5 Pt at 2.60 to 2.66 Å, 3 Zn (1 at 2.62 and 2 at 2.69 Å) and 4 Cu (2 at 2.65 and 2 at 2.66 Å) [cuboctahedron]", "Cu2": "5 Cu (1 at 2.60, 2 at 2.64 and 2 at 2.66 Å), 2 Zn at 2.63 and 2.64 Å and 5 Pt (4 at 2.64 and 1 at 2.69 Å) [cuboctahedron]", "Cu3": "5 Pt at 2.58 to 2.70 Å, 5 Cu (1 at 2.60, 2 at 2.62 and 2 at 2.64 Å) and 2 Zn at 2.71 Å [cuboctahedron]", "Zn": "5 Pt (4 at 2.60 and 1 at 2.69 Å) and 7 Cu at 2.62 to 2.71 Å [cuboctahedron]"}, "shortest_distances_of_other_pairs_Å": {"Zn–Zn": 3.78}, "lowest_mixture_of_other_formulas": [{"formula": "PtCu3", "space_group": "P4/mmm", "share_of_atoms": 0.667, "formation_energy_eV_per_atom": -0.16, "structure_is_by_analogy": true}, {"formula": "PtZn", "space_group": "P4/mmm", "share_of_atoms": 0.333, "formation_energy_eV_per_atom": -0.632, "structure_is_from": "the Materials Project"}], "energy_above_that_mixture_meV_per_atom": 47}, "notes_on_the_results": {"notes": ["No lower state came from starting with parallel spins."]}, "run_times": {"relaxation_and_ground_state": ["The learned potential PET-MAD, first guess at the structure, which DFT may not use (12 atoms): 13 s on 4 vCPUs (AMD EPYC).", "Our DFT code, r²SCAN single point, 2 runs (12 atoms): 10 s (60 k-points, spin-polarised) and 11 s (210 k-points, light settings) on 4 vCPUs (AMD EPYC).", "Our DFT code, r²SCAN single point, 3 runs (12 atoms): from 12 s (210 k-points, spin-polarised, light settings) to 16 s (560 k-points) on 16 vCPUs (Intel Xeon), summing to 41 s.", "Our DFT code, r²SCAN relaxation, 2 runs (12 atoms): 16 s (252 k-points, 5 steps) and 32 s (560 k-points, 4 steps) on 16 vCPUs (Intel Xeon).", "Our DFT code, r²SCAN single point with band energies (12 atoms, 288 k-points, bands at 382 k-points): 21 s on 16 vCPUs (Intel Xeon).", "Our DFT code, r²SCAN single point with density of states (12 atoms, 128 k-points, 1,024-point k-mesh for the density of states): 24 s on 16 vCPUs (Intel Xeon).", "Our DFT code, r²SCAN+SOC single point with density of states (12 atoms, 128 k-points, 1,024-point k-mesh for the density of states): 68 s on 16 vCPUs (Intel Xeon).", "Together these used 56 vCPU-minutes."]}}